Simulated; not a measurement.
{"step": "SiCl3OH* → SiCl3* + OH*", "face": "tetragonal MoSi₂(112)", "about": "Part of a network of reactions for the thermal atomic layer deposition of MoSi2 on itself. The slab was cut from the crystal at rev-vdW-DF2's lattice (a = 3.215, c = 7.867 Å), and is 8.3 Å thick, with its lowest 57% of atoms held and Si outermost. In rev-vdW-DF2 it had the lowest surface energy of 19 endings of 9 low-index faces that aren't polar, each in its smallest cell, at chemical potentials midway between those of the film's equilibria with its two neighbouring solids. In rev-vdW-DF2's tests of this slab with Cl, CO and an adatom, a finer k-mesh than the energies' moved an energy of adsorption by up to 0.02 eV (1.8%), a wider cell (where the site was the same) by 0.03 eV (2.3%), and more held layers by 0.09 eV (7.4%), where the percentages are of those energies' mean size. Its outer atoms shift off their symmetric places, in patterns that lie within 0.02 eV a cell of one another. The film is taken to be this form of the crystal, though it may grow in another, or be amorphous.", "method": "Plane-wave PAW DFT in our DFT code. rev-vdW-DF2 made the structures and vibrations, from starts that learned potentials proposed, and r²SCAN+rVV10, optB88-vdW and RPBE are single points on those structures. optB88-vdW is close kin to rev-vdW-DF2, so their agreement shows little, and RPBE has no dispersion, so it binds large fragments too weakly. A star marks what is adsorbed. Each fragment is alone in its cell on a clean face, where a film that grows is crowded and rough. Energies are electronic, with no zero-point energy unless they say so. The slab is Mo24Si60, with its lowest 48 atoms held, in a cell of 1.24 nm² by 27.5 Å, with a dipole correction. Its k-mesh is 2×2 shifted for structures and 3×3 for energies, which are extrapolated from a Gaussian smearing of 0.2 eV. Each energy had a search for lower electronic states. rev-vdW-DF2's also tested for a magnet, and the other methods have spin only where it found one. Wavenumbers are with the slab held still, so by the reduced mass the stretch of a bond to one of its atoms is too low, by up to about half where that atom is much the lighter. Reactants and products are each at their lowest found, and apart, from runs that aren't among those timed here. For a metal complex that any cycle doses, a whole silane, H2, O2, O3 and N2O, that is only among the forms in which it lands from the gas. Free molecules and solids were relaxed in rev-vdW-DF2 too, in cells and meshes of their own, and each method has one cutoff for them and the slab. Atoms count as bonded within 1.22 times the sum of their covalent radii plus 0.1 Å, and hollows of different stacking aren't told apart.", "search": "The learned potential PET-MAD began 18 scans and 40 guesses with the bonds half made, and refined the lowest, which it also tried at 24 other places. Another learned potential climbed from 32 copies of the lowest tops. DFT tried 4 of the lowest paths, and a lower one may exist. Moves between sites and conformers are taken to be faster than the step. One calculator jumped between all these structures, which is the likely cause of any warning on its trajectory's energy.", "known_errors": ["Against 15 barriers of small molecules on Ru, Rh, Ir and NiAl, derived from measurements (three are those of functionals that match molecular beams, one of them RPBE), the mean absolute error was 0.41 eV (46% of the mean size) in rev-vdW-DF2, 0.50 (55%) in r²SCAN+rVV10, 0.35 (39%) in optB88-vdW and 0.16 (18%) in RPBE. On average rev-vdW-DF2 put the 7 from the gas 0.56 eV (77%) too low, the 5 splittings on the surface 0.29 eV (31%) too low and the 3 recombinations 0.28 eV (22%) too high. In rev-vdW-DF2, 29 differences between them of over 0.2 eV (0.87 on average) were 58% off, and 86% had the right sign. So rev-vdW-DF2 missed our pass mark (0.2 eV and 25%, with differences under 50% off and 85% right in sign). RPBE met it. Trends between faces are barely tested. No measured case had a halogen, a precursor or a large ligand, or was on Mo or a silicide.", "A random 162 steps were searched again on PET-MAD alone, about three times as hard and from another seed. In rev-vdW-DF2 its top was over 0.1 eV lower (about 14% of a typical barrier) in 24, and that much higher in 11. Only 10 of the lower ones were converged saddles that lead to the products, and those were at most 0.5 eV lower.", "As a test of the program alone, VASP made r²SCAN+rVV10 single points on the same structures for 1099 steps of smaller fragments without spin. Its barriers differed from our DFT code's by a mean 0.004 eV (0.6% of their mean size), and by at most 0.03."], "outcome": "The top is a saddle that was converged on DFT's forces, with a negative curvature along its mode. DFT relaxations from its two sides gave the structures before and after it. Those could stop at 0.05 eV/Å, so either may be a shelf and no true minimum.", "top_above_the_reactants_eV": {"rev-vdW-DF2": 0.79, "r²SCAN+rVV10": 0.93, "optB88-vdW": 0.78, "RPBE": 1.06, "range": "0.28 eV, 31% of their mean size (0.15 eV without RPBE)"}, "top_above_the_free_molecule_eV": {"rev-vdW-DF2": 0.25, "r²SCAN+rVV10": 0.34, "optB88-vdW": 0.14, "RPBE": 1.18, "range": "1.04 eV, 218% of their mean size (0.20 eV without RPBE)", "signs": "agree"}, "reaction_energy_eV": {"rev-vdW-DF2": -1.02, "r²SCAN+rVV10": -1.08, "optB88-vdW": -1.03, "RPBE": -1.0, "range": "0.08 eV, 8% of their mean size (0.06 eV without RPBE)", "signs": "agree"}, "rates": {"about": "By transition-state theory, at kT/h over the highest in free energy of the top and the two sides, with no tunnelling, diffusion or count of equivalent paths. Where two fragments meet, a constant is per site, and is to be multiplied by both coverages. The adsorbate's atoms vibrate harmonically on a rigid slab, with imaginary modes and those under 50 cm⁻¹ raised to that, which understates the entropy of what is loosely bound.", "°C": [200, 300, 400], "forward": {"rev-vdW-DF2_zero_point_change_to_the_top_eV": -0.01, "rev-vdW-DF2_prefactor_over_the_top_at_300_°C_per_s": "5.0e+11", "log10_rate_constant_per_s": {"rev-vdW-DF2": [3.4, 4.8, 5.9], "r²SCAN+rVV10": [1.9, 3.6, 4.8], "optB88-vdW": [3.5, 4.9, 5.9], "RPBE": [0.5, 2.4, 3.8], "range": [3.0, 2.5, 2.1], "range_without_RPBE": [1.6, 1.3, 1.1]}}, "backward": {"rev-vdW-DF2_zero_point_change_to_the_top_eV": 0.0, "rev-vdW-DF2_prefactor_over_the_top_at_300_°C_per_s": "8.6e+11", "log10_rate_constant_per_s": {"rev-vdW-DF2": [-7.4, -4.1, -1.7], "r²SCAN+rVV10": [-9.5, -5.7, -3.1], "optB88-vdW": [-7.4, -4.1, -1.7], "RPBE": [-10.1, -6.3, -3.6], "range": [2.7, 2.2, 1.9], "range_without_RPBE": [2.1, 1.6, 1.4]}}, "from_the_gas": {"about": "Of an ideal gas that is trapped at every collision, and then either leaves or takes this step, on 15 sites a nm².", "collisions_per_site_and_s_at_10_Pa": [6600.0, 6000.0, 5500.0], "log10_chance_per_collision": {"rev-vdW-DF2": [-8.3, -7.6, -7.2], "r²SCAN+rVV10": [-9.3, -8.5, -7.9], "optB88-vdW": [-7.2, -6.7, -6.4], "RPBE": [-18.2, -15.8, -14.1], "range": [11.0, 9.1, 7.7], "range_without_RPBE": [2.1, 1.8, 1.5]}}}, "in_rev-vdW-DF2": {"apart": {"SiCl3OH*": "no bond to the slab", "SiCl3*": "Si to 1 Si", "OH*": "O to 1 Si"}, "along_the_path": {"before": {"eV_against_the_top_on_the_structures_mesh": -0.66, "parting_O1–Si3_Å": 1.63, "bonded": "no bond to the slab"}, "top": {"eV_against_the_top_on_the_structures_mesh": 0.0, "parting_O1–Si3_Å": 1.74, "bonded": "O to 1 Si; Si to 1 Si"}, "after": {"eV_against_the_top_on_the_structures_mesh": -1.07, "parting_O1–Si3_Å": 3.58, "bonded": "O to 1 Si; Si to 1 Si"}}, "at_the_top": {"bonds_to_the_slab_Å": {"O1–Si(s)": [2.28], "Si3–Si(s)": [2.5]}, "own_bonds_Å": {"O1–H2": 0.98, "O1–Si3": 1.74, "Si3–Cl4": 2.17, "Si3–Cl5": 2.13, "Si3–Cl6": 2.13}, "bader_charge_e": -0.47, "bader_charges_e": {"O1": -1.39, "H2": 0.58, "Si3": 2.51, "Cl4": -0.72, "Cl5": -0.72, "Cl6": -0.72}, "work_function_eV": {"clean": 4.58, "with_it": 5.53}, "largest_move_of_a_slab_atom_Å": 0.27, "wavenumbers_cm-1": "18i 22 33 65 85 108 159 165 221 230 316 367 404 456 496 612 1023 3530", "structure_Å": "O1 0.00 0.00 1.72; H2 0.67 -0.01 2.44; Si3 -1.57 -0.16 2.45; Cl4 -0.66 0.04 4.40; Cl5 -2.91 1.47 2.78; Cl6 -2.23 -2.15 2.81; Si(s) 0.97 0.48 -0.29; Si(s) -2.53 -0.33 0.14"}}, "notes": ["SiCl3OH* is taken as it lands from the gas, with no full bond from its Si to the slab. A form with one may be much lower, and may be the one in which it lands on another face.", "In RPBE the reactant lies above the free molecule at this structure, so that method's rates here mean little."], "run_times": ["a search for a fragment's poses with the learned potential PET-MAD (90 atoms): 631 s on 16 vCPUs (AMD EPYC).", "a search for a step's saddles with the learned potential PET-MAD (90 atoms): 2,200 s on 16 vCPUs (AMD EPYC).", "rev-vdW-DF2 search for a saddle and its ends in our DFT code, with the learned potential PET-MAD choosing the steps, 3 runs (90 atoms): 795 to 3,460 s each on 16 vCPUs (AMD EPYC).", "rev-vdW-DF2 relaxation of a slab in our DFT code (84 atoms): 23 s on 16 vCPUs (AMD EPYC).", "rev-vdW-DF2 single point on a slab in our DFT code, with a search for lower electronic states, 3 runs (84 to 90 atoms): 18 to 337 s each on 16 vCPUs (AMD EPYC).", "r²SCAN+rVV10 single point on a slab in our DFT code, with a search for lower electronic states, 2 runs (84 to 90 atoms): 123 to 217 s each on 16 vCPUs (AMD EPYC).", "optB88-vdW single point on a slab in our DFT code, with a search for lower electronic states, 2 runs (84 to 90 atoms): 34 to 58 s each on 16 vCPUs (AMD EPYC).", "RPBE single point on a slab in our DFT code, with a search for lower electronic states, 2 runs (84 to 90 atoms): 23 to 40 s each on 16 vCPUs (AMD EPYC).", "searches for saddles and their ends with a learned potential, and not DFT (90 atoms): 37 s on one shared H100.", "rev-vdW-DF2 relaxation of a held top in our DFT code, with the learned potential PET-MAD choosing the steps (90 atoms): 100 s on 16 vCPUs (AMD EPYC).", "rev-vdW-DF2 force constants of an adsorbate by finite differences in our DFT code (90 atoms): 624 s on 16 vCPUs (AMD EPYC)."]}